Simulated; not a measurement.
{"formula": "Ti5ZnGa3", "space_group": "P6_3/mcm", "property": "magnetic moments under pressure", "method": {"name": "r²SCAN, from cells of slightly less and more volume with the shape and atoms relaxed, at 0 K", "program": "dft", "known_error": "In our tests of r²SCAN on three strongly magnetic metals, the net moment's fall with pressure was within 12% of the measured one in two of them, but three times too small in YFe₂, and in 29 crystals whose d ln m/d ln V was 1 or more, another meta-GGA found no magnetic order in half, and typically differed by a factor of two in the rest."}, "notes": ["The remaining notes are on the crystal's structure and ground state.", "r²SCAN can give a metal moments that are too large, or that the real one lacks, and can choose the wrong order."], "values": {"log_moment_slope_with_log_volume": 3.6, "hydrostatic_bulk_modulus_GPa": 123}, "structure": {"cell": {"a": 7.795, "c": 5.397}, "sites": [["Ti", "4d", "1/3", "2/3", 0], ["Ti", "6g", 0.2986, 0, 0.25], ["Zn", "2b", 0, 0, 0], ["Ga", "6g", 0.6337, 0, 0.25]], "relaxed_in": "r²SCAN", "starting_structure": "a calculated one from the Alexandria database"}, "ground_state": {"method": "r²SCAN", "program": "dft", "energy_above_hull_meV_per_atom": 15, "magnetic_order": "antiferromagnetic"}, "notes_on_the_results": {"notes": ["With 2% less and more volume (steps of 0.02 in ln V), and the shape and atoms relaxed, in the same magnetic order, the pressure changes by +2.57 and −2.36 GPa, which is a bulk modulus of 123 GPa. Each 1% of volume changes a by 0.31% and c by 0.38%.", "The integral of the spin density's size, which is 0.20 μB per atom, changes by −6.85% when squeezed and by +7.56% when stretched, so d ln m/d ln V is 3.60."]}, "run_times": {"this_property": ["r²SCAN relaxation in a fixed cell, 5 runs (18 atoms, 441 k-points, spin-polarised): from 27 s (1 step) to 2.3 min (3 steps) on 16 vCPUs, summing to 6.9 min."]}}